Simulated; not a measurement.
{"formula": "Fe5Ga", "space_group": "Cmmm", "property": "surface energy and work function", "of": {"face": "(1 1 0)", "termination": "half a plane of Ga, with Fe at 0.64 Å beneath it as cut"}, "method": {"name": "r²SCAN on a slab", "program": "dft", "known_error": "In our r²SCAN tests on four faces of Fe and Ni, work functions were 0.25 to 1.0 eV too low, and Fe's mean surface energy matched measurement; other magnets' are untested."}, "notes": ["The slab was started in the crystal's magnetic order, and no other was tried at the face.", "The surface stress is rough: in our test on one face of a metal, it went from 0.8 to 1.9 N/m with the mesh and the thickness.", "The moments are sizes, for each element's outermost atoms, however deep those lie. Each is within a sphere whose radius is about 0.4 of its atom's shortest bond, so a change in that bond at the face changes the value by that alone.", "The cut leaves half of one plane on each side, and a face that ends in a whole plane can have very different values.", "The cut breaks 41.6 Fe–Fe (2.51 to 2.86 Å) and 31.2 Fe–Ga (2.51 to 2.78 Å) bonds per nm², for the two new faces together.", "The slab is bare and stoichiometric. A learned potential (PET-OMat) chose its cut and starting positions, from which r²SCAN relaxed it. A reconstruction may have been missed, and no other thickness was tried.", "The remaining notes are on the crystal's structure and ground state.", "r²SCAN puts the magnetic metals Cr, Fe and Co too low in energy beside many of their compounds, so one that has been made can seem unstable, most of all where that element is among its competing phases.", "r²SCAN can give a metal moments that are too large, or that the real one lacks, and can choose the wrong order."], "structure": {"cell": {"a": 3.978, "b": 11.902, "c": 3.063}, "sites": [["Fe", "2a", 0, 0, 0], ["Fe", "4i", 0, 0.329, 0], ["Fe", "4j", 0, 0.1637, 0.5], ["Ga", "2c", 0.5, 0, 0.5]], "relaxed_in": "r²SCAN", "starting_structure": "a calculated one from the Alexandria database", "slab": {"atoms": 36, "thickness_A": 11.3, "surface_cell": {"a": 6.13, "b": 6.98, "gamma": 64.0}}}, "values": {"surface_energy_J_per_m2": 2.29, "work_function_eV": 4.46, "tensile_surface_stress_averaged_over_directions_N_per_m": 2.8, "outer_atoms_move_out_from_slab_middle_A": {"Ga": -0.07}, "moment_within_spheres_of_topmost_atoms_μB": {"Fe": 3.0}, "their_moment_within_spheres_in_the_crystal_μB": {"Fe": 2.82}}, "ground_state": {"method": "r²SCAN", "program": "dft", "energy_above_hull_meV_per_atom": 23, "magnetic_order": "ferromagnetic"}, "notes_on_the_results": {"notes": ["Another cut of this face gives 2.33 J/m², as the mean of its two sides.", "The remaining notes are on the crystal's structure and ground state.", "The crystal lies 23 meV per atom above another structure of this formula, one built by analogy with a form of Fe₄GaAl, in space group C2/m."]}, "run_times": {"this_property": ["The learned potential PET-OMat, first guess at the structure, which DFT may not use (6 atoms): 10 s on 4 vCPUs (AMD EPYC).", "The learned potential PET-OMat, screening and relaxations of candidate slabs, 3 runs (at most 96 atoms): from 37 s (1 face) to 2.7 min (13 faces) on 16 vCPUs (AMD EPYC), summing to 4.0 min.", "r²SCAN relaxation in a fixed cell, 5 runs (spin-polarised, cell with vacuum): from 49 s (12 atoms, 120 k-points, 4 steps) to 3.6 min (48 atoms, 40 k-points, 6 steps) on 16 vCPUs (AMD EPYC), summing to 8.1 min.", "r²SCAN single point, 10 runs (spin-polarised): from 24 s (6 atoms, 2,916 k-points) to 3.2 min (48 atoms, 70 k-points, cell with vacuum) on 16 vCPUs (AMD EPYC), summing to 11 min.", "Together these used 6.2 vCPU-hours.", "These runs were for 5 cuts of its faces together."]}}